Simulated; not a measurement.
{"formula": "MgZnTe2", "space_group": "Pmn2_1", "property": "phonon spectrum", "method": {"name": "harmonic phonons by finite displacements in r²SCAN+rVV10", "program": "The DFT code for the forces and phonopy 4.13 for the interpolation, with our own scripts for the force constants and sums", "known_error": "In our tests of r²SCAN on insulators without moments, the highest optical frequency at Γ, without any longitudinal shift, was typically 1.3% from the measured one (91 crystals) and the entropy at 298 K 1.2% (62), with nine in ten within about 6 and 4%, but one soft polar mode was 30% too low."}, "notes": ["The force constants are from frozen waves at 8 distinct wavevectors, on a superlattice that is at least 8 Å across.", "The LO–TO splitting is from Born charges and ε∞ found by perturbation theory with r²SCAN.", "The optical frequencies at Γ are without the shift of the longitudinal modes.", "On a superlattice under 10 Å across the displacements may be off by 5% or more, since it has few of the long waves on which they rest.", "The sums over the modes are given whether or not the crystal survives to each temperature, and leave out anharmonicity and thermal expansion.", "An instability between the calculated wavevectors could be missed, as could a weak one to a uniform strain.", "The Debye temperature is that of a Debye spectrum with the same mean frequency, and can lie far from the usual one, which rests on the sound waves.", "The dispersion's lines are in the reciprocal axes of the conventional cell, and run from Γ up to the wave that doubles the primitive cell. A point with * is interpolated, which is least sure for the lowest branches, and can make a real mode imaginary. At ζ = 0 the longitudinal modes have their shift for that direction. On a superlattice under 10 Å across, a low mode with * can be off by half or more, as one was in our test of HfVGe.", "Wavevectors q are in the reciprocal axes of the conventional cell.", "The values leave out spin–orbit coupling.", "The remaining notes are on the crystal's structure and ground state.", "The gap in r²SCAN+rVV10 is typically 20 to 30% too narrow, by our tests.", "With spin–orbit coupling a gap in r²SCAN+rVV10 is usually too narrow, so it needn't be nearer the real one than the gap without."], "caution": "The crystal's structure or ground state is in some doubt; see the notes after the results.", "structure": {"cell": {"a": 4.396, "b": 7.728, "c": 7.226}, "sites": [["Mg", "2a", 0, 0.086, 0], ["Zn", "2a", 0, 0.4233, 0.4981], ["Te", "2a", 0, 0.0997, 0.617], ["Te", "2a", 0, 0.4262, 0.1305]], "relaxed_in": "r²SCAN+rVV10", "starting_structure": "a calculated one from the Alexandria database"}, "values": {"has_imaginary_modes": false, "highest_frequency_cm-1": 294, "optical_frequencies_at_gamma_cm-1": [39, 39, 40, 53, 62, 74, 114, 124, 133, 160, 166, 167, 170, 173, 174, 246, 249, 252, 253, 266, 274], "highest_longitudinal_frequency_at_gamma_cm-1": 294, "frequencies_at_zone_boundary_cm-1": {"q = (0, 1/2, 0)": [30, 32, 34, 41, 49, 53, 68, 71, 83, 84, 116, 128, 160, 166, 167, 172, 176, 182, 247, 247, 247, 250, 272, 294], "q = (0, 0, 1/2)": [32, 32, 33, 33, 50, 50, 51, 51, 88, 88, 129, 129, 163, 163, 169, 169, 182, 182, 250, 250, 256, 256, 283, 283], "q = (1/2, 1/2, 0)": [40, 40, 54, 54, 62, 62, 72, 72, 112, 112, 128, 128, 163, 163, 168, 168, 173, 173, 247, 247, 255, 255, 272, 272], "q = (0, 1/2, 1/2)": [42, 42, 49, 49, 50, 50, 63, 63, 97, 97, 107, 107, 162, 162, 170, 170, 183, 183, 248, 248, 249, 249, 287, 287], "q = (1/2, 0, 1/2)": [45, 45, 52, 52, 65, 65, 76, 76, 116, 116, 126, 126, 164, 164, 166, 166, 173, 173, 245, 245, 257, 257, 274, 274], "q = (1/2, 1/2, 1/2)": [49, 49, 49, 49, 53, 53, 54, 54, 125, 125, 131, 131, 162, 162, 166, 166, 174, 174, 248, 248, 256, 256, 280, 280], "q = (1/2, 0, 0)": [59, 59, 60, 60, 73, 73, 74, 74, 103, 103, 123, 123, 161, 161, 169, 169, 172, 172, 245, 245, 255, 255, 267, 267]}, "dispersion_cm-1": {"(ζ, 0, 0)": {"ζ = 0": [0, 0, 0, 39, 39, 40, 53, 62, 74, 114, 124, 133, 160, 166, 170, 173, 174, 180, 246, 249, 253, 266, 274, 274], "ζ = 1/8*": [14, 16, 31, 44, 51, 52, 61, 63, 74, 114, 122, 130, 160, 166, 168, 172, 174, 181, 245, 250, 252, 263, 271, 275], "ζ = 1/4*": [30, 32, 49, 60, 67, 68, 70, 71, 77, 114, 117, 126, 159, 165, 167, 171, 172, 180, 244, 249, 255, 257, 265, 275], "ζ = 3/8*": [46, 46, 60, 66, 66, 73, 78, 80, 88, 111, 118, 123, 159, 163, 167, 170, 171, 177, 244, 247, 254, 257, 263, 272], "ζ = 1/2": [59, 59, 60, 60, 73, 73, 74, 74, 103, 103, 123, 123, 161, 161, 169, 169, 172, 172, 245, 245, 255, 255, 267, 267]}, "(0, ζ, 0)": {"ζ = 0": [0, 0, 0, 39, 39, 40, 53, 62, 74, 114, 124, 133, 160, 167, 170, 173, 174, 178, 246, 249, 252, 259, 266, 294], "ζ = 1/8*": [9, 9, 21, 38, 41, 44, 53, 60, 75, 111, 123, 132, 160, 167, 170, 172, 175, 179, 246, 248, 251, 257, 267, 294], "ζ = 1/4*": [18, 18, 37, 41, 44, 52, 53, 58, 78, 104, 121, 131, 160, 167, 169, 171, 175, 180, 245, 248, 251, 254, 269, 294], "ζ = 3/8*": [25, 28, 35, 47, 47, 53, 59, 66, 80, 94, 118, 129, 160, 167, 168, 172, 176, 182, 246, 248, 250, 250, 271, 294], "ζ = 1/2": [30, 32, 34, 41, 49, 53, 68, 71, 83, 84, 116, 128, 160, 166, 167, 172, 176, 182, 247, 247, 247, 250, 272, 294]}, "(0, 0, ζ)": {"ζ = 0": [0, 0, 0, 39, 39, 40, 53, 62, 74, 114, 124, 133, 160, 166, 167, 171, 173, 185, 249, 252, 253, 265, 274, 274], "ζ = 1/8*": [10, 10, 23, 39, 40, 40, 53, 60, 71, 116, 123, 131, 160, 167, 167, 171, 174, 185, 249, 251, 253, 264, 275, 275], "ζ = 1/4*": [19, 19, 38, 39, 43, 45, 53, 57, 64, 116, 121, 130, 161, 166, 168, 170, 177, 185, 249, 251, 253, 261, 278, 279], "ζ = 3/8*": [26, 27, 36, 37, 47, 50, 52, 56, 69, 104, 126, 130, 161, 164, 168, 170, 180, 184, 249, 250, 254, 258, 281, 281], "ζ = 1/2": [32, 32, 33, 33, 50, 50, 51, 51, 88, 88, 129, 129, 163, 163, 169, 169, 182, 182, 250, 250, 256, 256, 283, 283]}}, "density_of_states": {"bin_width_cm-1": 20, "percent_of_modes": [0, 5, 18, 11, 2, 7, 6, 1, 23, 1, 0, 0, 14, 9, 1]}, "mean_frequency_cm-1": 144, "mean_frequency_by_element_cm-1": {"Mg": 235, "Zn": 133, "Te": 103}, "debye_temperature_of_the_mean_frequency_K": 275, "widest_gap_cm-1": 58, "branch_groups": [{"branches": 12, "range_cm-1": [0, 133], "kinetic_energy_percent": {"Te": 76, "Zn": 18}}, {"branches": 6, "range_cm-1": [159, 185], "kinetic_energy_percent": {"Zn": 64, "Te": 36}}, {"branches": 6, "range_cm-1": [243, 294], "kinetic_energy_percent": {"Mg": 87, "Te": 12}}], "zero_point_energy_meV_per_atom": 26.7, "vibrational_free_energy_meV_per_atom": {"50 K": 25, "100 K": 19, "200 K": -6, "298 K": -42, "600 K": -195, "1000 K": -459}, "vibrational_entropy_J_per_K_mol_atoms": {"50 K": 7.0, "100 K": 16.5, "200 K": 30.5, "298 K": 39.7, "600 K": 56.7, "1000 K": 69.3}, "isochoric_heat_capacity_J_per_K_mol_atoms": {"50 K": 10.1, "100 K": 17.3, "200 K": 22.4, "298 K": 23.7, "600 K": 24.6, "1000 K": 24.8}, "isochoric_specific_heat_at_298_K_J_per_g_K": 0.275, "mean_on_site_force_constant_N_per_m": {"Mg": 86, "Zn": 80, "Te": 107}, "rms_displacement_along_one_axis_at_298_K_Å": {"Mg": 0.142, "Zn": 0.136, "Te": 0.124}, "rms_displacement_along_one_axis_at_0_K_Å": {"Mg": 0.063, "Zn": 0.052, "Te": 0.043}, "rms_displacement_by_axis_at_298_K_Å": {"Mg": {"a": 0.146, "b": 0.137, "c": 0.145}, "Zn": {"a": 0.135, "b": 0.141, "c": 0.132}, "Te": {"a": 0.125, "b": 0.125, "c": 0.122}}}, "ground_state": {"method": "r²SCAN+rVV10", "program": "dft", "energy_above_hull_meV_per_atom": 21, "magnetic_order": "none"}, "notes_on_the_results": {"notes": ["The zone's boundary is listed only where a wave doubles the cell. The softest mode there has 64% of its kinetic energy on Te and 36% on Zn, and moves the atoms mostly along a.", "The remaining notes are on the crystal's structure and ground state.", "Another structure of this formula, one from Alexandria in space group I-42d, lies 5 meV per atom below the crystal."]}, "run_times": {"this_property": ["r²SCAN+rVV10 single point, 17 runs (8 atoms, 96 k-points): 16 to 23 s each on 4 vCPUs (AMD EPYC), summing to 5.8 min.", "r²SCAN+rVV10 single point, 48 runs (16 atoms, 48 k-points): 12 to 25 s each on 16 vCPUs, summing to 12 min.", "r²SCAN DFPT permittivity and Born charges with their ground state (8 atoms, 60 k-points, 200-point k-mesh for the density and further k-points of its own for the field's response): 43 s on 16 vCPUs (AMD EPYC).", "phonopy, phonon spectrum and thermal properties from given force constants (8 atoms): 2 s on 4 vCPUs (AMD EPYC).", "phonopy, phonon density of states from given force constants (8 atoms): 1 s on 4 vCPUs (AMD EPYC).", "phonopy, phonon dispersion from given force constants (8 atoms): 1 s on 4 vCPUs (AMD EPYC).", "Together these used 3.9 vCPU-hours."]}}